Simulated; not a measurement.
{"formula": "Cs4Zn3F10", "space_group": "Cmce", "property": "surface energy and band edges", "of": {"face": "(0 1 0)", "termination": "CsF, with Zn at 1.94 Å beneath it as cut"}, "method": {"name": "r²SCAN on a slab, with HSE06 for the band edges that are marked so", "program": "dft", "known_error": "In our tests on ten faces, ionisation energies were on average 0.4 eV off in HSE06 and 0.8 in r²SCAN, and up to 1.1 and 1.7 too low (MgO), and seven faces' affinities 0.3 and 0.4 eV off on average, and up to 0.9 and 1.2; the surface energy is untested."}, "notes": ["The cut isn't flat, but goes round some atoms.", "The cut breaks 23.4 Cs–F (2.94 to 3.55 Å) bonds per nm², for the two new faces together.", "The slab is bare and stoichiometric. A learned potential (PET-OMat) chose its cut and starting positions, from which r²SCAN relaxed it, with its middle held. A reconstruction may have been missed.", "The remaining notes are on the crystal's structure and ground state.", "The gap of a halide in r²SCAN is typically 25 to 35% too narrow, by our tests."], "structure": {"cell": {"a": 6.199, "b": 14.524, "c": 13.796}, "sites": [["Cs", "8f", 0, 0.0446, 0.3612], ["Cs", "8f", 0, 0.2442, 0.1091], ["Zn", "4a", 0, 0, 0], ["Zn", "8f", 0, 0.1208, 0.8444], ["F", "8e", 0.25, 0.3873, 0.25], ["F", "8f", 0, 0.0247, 0.145], ["F", "8f", 0, 0.2467, 0.352], ["F", "16g", 0.2143, 0.0995, 0.9626]], "relaxed_in": "r²SCAN", "starting_structure": "a measured one from the Crystallography Open Database", "slab": {"atoms": 102, "thickness_A": 21.8, "surface_cell": {"a": 6.2, "b": 13.8, "gamma": 90.0}}}, "values": {"surface_energy_J_per_m2": 0.21, "ionisation_energy_eV": 5.98, "electron_affinity_eV": 0.38, "ionisation_energy_hse06_eV": 7.26, "electron_affinity_hse06_eV": 0.1, "tensile_surface_stress_averaged_over_directions_N_per_m": 0.2, "outer_atoms_move_out_from_slab_middle_A": {"F": -0.03, "Cs": -0.1}}, "ground_state": {"method": "r²SCAN", "program": "dft", "energy_above_hull_meV_per_atom": 0, "magnetic_order": "none"}, "run_times": {"this_property": ["The learned potential PET-OMat, first guess at the structure, which DFT may not use (34 atoms): 9 s on 4 vCPUs (AMD EPYC).", "The learned potential PET-OMat, screening and relaxations of candidate slabs, 4 runs: from 83 s (at most 128 atoms, 1 face) to 7.7 min (at most 200 atoms, 3 faces) on 16 vCPUs, summing to 17 min.", "r²SCAN relaxation in a fixed cell, 6 runs (cell with vacuum): from 15 s (34 atoms, 9 k-points, 5 steps) to 96 s (102 atoms, 6 k-points, 5 steps) on 16 vCPUs, summing to 4.9 min.", "r²SCAN single point, 7 runs (cell with vacuum): from 12 s (34 atoms, 12 k-points) to 68 s (68 atoms, 12 k-points) on 16 vCPUs, summing to 5.0 min.", "r²SCAN single point, 5 runs: from 31 s (34 atoms, 4 k-points, cell with vacuum) to 54 s (68 atoms, 2 k-points, cell with vacuum) on 4 vCPUs (Intel Xeon), summing to 3.5 min.", "r²SCAN single point with band energies, 3 runs (cell with vacuum): from 90 s (102 atoms, 8 k-points, bands at 14 k-points) to 2.0 min (102 atoms, 6 k-points, bands at 17 k-points) on 16 vCPUs, summing to 5.1 min.", "r²SCAN single point with band energies, 2 runs (34 atoms, 12 k-points, bands at 1 k-point): 21 to 22 s each on 4 vCPUs (Intel Xeon).", "HSE06 single point, 4 runs: from 15 s (34 atoms, 12 k-points) to 2.4 min (68 atoms, 2 k-points, cell with vacuum) on 16 vCPUs, summing to 3.8 min.", "Together these used 9.7 vCPU-hours.", "These runs were for 3 cuts of its faces together."]}}